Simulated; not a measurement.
{"formula": "GaV2O6", "space_group": "Cm", "property": "magnetic ordering temperature, exchange couplings and magnons", "method": {"name": "r²SCAN+U (U = 1 eV on V) fit to collinear orders' energies, with a classical Monte Carlo", "program": "The DFT code and UppASD 6.0.2", "known_error": "On oxides and fluorides with a U it was mostly too low, and came within a quarter of the measured ordering temperature for 7 of 9 in our first test but only 1 of 11 in a second, where it gave 0.1 to 2 times the measured one, and it was far too high for a ferromagnetic iodide."}, "notes": ["These values belong to the calculated collinear order, which may well not be the real one, and another order would have others.", "The couplings are from the energies of collinear orders, with the relaxed crystal held. 16 runs were made, in cells of up to 36 atoms. The k-meshes have 48 to 100 points.", "The Curie–Weiss temperature is much rougher than an ordering temperature, and can have the wrong sign where couplings compete.", "A coupling's neighbours are the number of such pairs that an atom of its first site has, on average.", "With the same couplings, quantum spins S would have mean-field and Curie–Weiss temperatures (S + 1)/S times as large as these classical ones.", "With a U the couplings and magnons may still be too strong. Classical spins order too low, which can hide that in the temperature.", "An element's sites are numbered as they come in the structure.", "The remaining notes are on the crystal's structure and ground state.", "r²SCAN+U can choose the wrong magnetic order, or give one to a crystal that really has none.", "A U can give moments to a compound with one d electron that really has none, as it does the metal SrVO₃, and VO₂, whose ions really pair."], "caution": "Some of these results are doubtful; see the notes after them.", "structure": {"cell": {"a": 9.725, "b": 3.319, "c": 6.968, "beta": 95.01}, "sites": [["Ga", "2a", 0, 0, 0], ["V", "2a", 0.2427, 0, 0.6736], ["V", "2a", 0.7269, 0, 0.294], ["O", "2a", 0.091, 0, 0.765], ["O", "2a", 0.1722, 0, 0.3825], ["O", "2a", 0.3675, 0, 0.8583], ["O", "2a", 0.5891, 0, 0.0893], ["O", "2a", 0.7855, 0, 0.5844], ["O", "2a", 0.8737, 0, 0.1889]], "relaxed_in": "r²SCAN+U (U = 1 eV on V)", "starting_structure": "a calculated one from the Alexandria database"}, "values": {"curie_temperature_K": 15, "mean_field_temperature_K": 38, "curie_weiss_temperature_K": 38, "model_keeps_the_order": true, "magnon_bandwidth_meV": 33, "mean_spins_with_what_they_induce_μB": {"V2": 1.0}, "chief_couplings": [{"pair": "V2–V2", "distance_Å": 3.32, "neighbours": 2, "J_meV": 3.54}, {"pair": "V2–V2", "distance_Å": 5.14, "neighbours": 4, "J_meV": 0.62}, {"pair": "V2–V2", "distance_Å": 6.64, "neighbours": 2, "J_meV": 0.11}]}, "ground_state": {"method": "r²SCAN+U", "program": "dft", "energy_above_hull_meV_per_atom": 77, "magnetic_order": "ferromagnetic", "kind_of_order_is_decided_in_this_method": false}, "notes_on_the_results": {"notes": ["They are fitted to E = −Σ J e·e over pairs of unit vectors, so a positive J favours parallel spins. There are 5 couplings, out to 7.0 Å, which take in those of longer bonds. Of the couplings, 2 are too small to tell from none, and taken as none. The fit misses the energies by 0.11 meV per spin, where those energies span 8.4 meV per spin. So large a misfit could hide weak couplings that matter, so the results are rough.", "All of one atom's couplings add up to: V2 +9.78 meV.", "In the model this order is stable against every small turn, so no spiral, canting or other order lies lower.", "In one direction its order has next to no stiffness, since its layers or chains are hardly coupled or since couplings cancel, and a lone layer or chain of such spins never quite orders. So the Monte Carlo's figure is only an estimate: the temperature at which the order spreads across the finite sample that was simulated, or across one of its layers. Whether and where the real crystal orders would depend on its anisotropy and on quantum fluctuations, which are left out.", "The magnons are from linear spin-wave theory without anisotropy, and some spins twist almost freely, at least in one direction, so no stiffness is given for the long waves.", "The remaining notes are on the crystal's structure and ground state.", "The magnetic order is undecided, since the lowest states are too close to rank with confidence.", "The gap depends on the order: in r²SCAN+U and on the same k-points, another state, with opposed spins and no net moment, has a gap that is 0.08 eV wider."]}, "run_times": {"this_property": ["r²SCAN+U single point, 16 runs (spin-polarised): from 7 s (18 atoms, 81 k-points) to 2.1 min (36 atoms, 48 k-points) on 16 vCPUs, summing to 11 min.", "UppASD, classical Heisenberg Monte Carlo temperature scan with the model's ground state and spin waves (1 spin and 4 couplings per cell, supercells of some thousands of spins): 19 s on 16 vCPUs (AMD EPYC).", "Together these used 3.0 vCPU-hours."]}}